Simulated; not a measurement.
{"formula": "Ag5SbS4", "space_group": "Immm", "property": "spin–orbit splittings at the band edges", "method": {"name": "r²SCAN with spin–orbit coupling", "program": "dft", "known_error": "In our tests on 11 semiconductors with no atom heavier than tellurium, r²SCAN's split-off energies were typically 5% under the measured ones (in Carrier and Wei, arXiv:cond-mat/0403409), while its gaps are usually too narrow, and its spin splittings have had only one test against measurement (Sakano et al., arXiv:1205.3005)."}, "notes": ["The bands, and so the gap, were made self-consistent with spin–orbit coupling, with no atom moved.", "The crystal has an inversion, which with time reversal keeps every level twofold, so no band's spins are split.", "Coordinates of k are in the reciprocal axes of the conventional cell.", "The remaining notes are on the crystal's structure and ground state.", "r²SCAN puts Cu's and Ag's filled d levels too high, so such a compound's gap is typically 0.6 to 1.1 eV too narrow, and can close."], "caution": "The crystal's structure or ground state is in some doubt; see the notes after the results.", "values": {"r²SCAN_gap_without_the_coupling_eV": 0.11, "r²SCAN_gap_with_the_coupling_eV": 0.08, "valence_top_at": "near k = (0.2, 0.49, 0.02)", "conduction_bottom_at": "zone-boundary point k = (0, 0.5, 0.5)", "valence_spin_splitting_meV": 0, "valence_spin_splitting_coefficient_α_eV_Å": 0, "conduction_spin_splitting_meV": 0, "conduction_spin_splitting_coefficient_α_eV_Å": 0}, "measured": ["Measured on Ag5SbS4 (stephanite, Cmc21): band gap 1.62 eV (powder, diffuse reflectance spectroscopy).", "Measured on Ag5SbS4 (stephanite, Cmc21): band gap 1.6 eV."], "structure": {"cell": {"a": 3.969, "b": 7.39, "c": 14.326}, "sites": [["Ag", "2a", 0, 0, 0], ["Ag", "8l", 0, 0.2689, 0.3212], ["Sb", "2d", 0.5, 0, 0.5], ["S", "4h", 0, 0.2619, 0.5], ["S", "4j", 0.5, 0, 0.3085]], "relaxed_in": "r²SCAN", "starting_structure": "a calculated one from the Alexandria database"}, "ground_state": {"method": "r²SCAN", "program": "dft", "energy_above_hull_meV_per_atom": 107, "magnetic_order": "none"}, "notes_on_the_results": {"notes": ["Without the coupling, neither edge is a threefold level that lies clear of the other bands, so no split-off energy is given.", "The remaining notes are on the crystal's structure and ground state.", "Another structure of this formula, a measured one (COD 9013429) in space group Cmc2_1, lies 98 meV per atom below the crystal."]}, "run_times": {"this_property": ["r²SCAN+SOC single point with band energies (10 atoms, 80 k-points, with a search for the band edges over many further k-points): 16 s on 16 vCPUs (AMD EPYC)."]}}